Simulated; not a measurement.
{"formula": "Ca2AgSbS4", "space_group": "Fmm2", "property": "relaxed structure and formation energy", "method": {"name": "r²SCAN", "program": "dft", "known_error": "On compounds other than oxides and halides in our tests, it missed measured formation enthalpies by 0.06 eV per atom and volumes by 1.6% on average. Its competing phases and elements may have used any of our builds. Put on one zero, their energies agreed within 0.13 meV per atom in nine of ten, but about one magnetic run in fifty ended in another state."}, "notes": ["A learned potential took the relaxation's first steps, and DFT finished it. No distortion of lower symmetry was looked for, except any that an order of spins or orbitals brings, so the crystal may be unstable against one.", "The values with spin–orbit coupling rest on a further run, with no atom moved. All the others leave it out.", "The hull is built from a list of measured and predicted phases of these elements, in the same method. Most of those were relaxed by a learned potential and then loosely by DFT, which in a few left the potential's cell as it was.", "In our tests the cohesive energies of 22 transition metals missed by 0.4 eV per atom on average, and a compound carries its elements' errors in proportion.", "A label such as S1 counts that element's sites, in the structure's order.", "The formation energy is relative to fcc Ag, fcc Ca, rhombohedral Sb and orthorhombic S₈.", "Our list of phases has no other structure of this formula, so none was compared.", "r²SCAN puts Cu's and Ag's filled d levels too high, so such a compound's gap is typically 0.6 to 1.1 eV too narrow, and can close.", "With spin–orbit coupling a gap in r²SCAN is usually too narrow, so it needn't be nearer the real one than the gap without."], "structure": {"cell": {"a": 7.994, "b": 11.362, "c": 8.059}, "sites": [["Ag", "4a", 0, 0, 0], ["Ca", "8b", 0.25, 0.25, 0.2162], ["Sb", "4a", 0, 0, 0.4883], ["S", "8c", 0, 0.2444, 0.4684], ["S", "8d", 0.2283, 0, 0.6943]], "relaxed_in": "r²SCAN", "before_relaxation": {"source": "a calculated one from the Alexandria database", "space_group": "Fmm2", "cell": {"a": 7.986, "b": 11.456, "c": 8.062}, "sites": [["Ag", "4a", 0, 0, 0], ["Ca", "8b", 0.25, 0.25, 0.2115], ["Sb", "4a", 0, 0, 0.4832], ["S", "8c", 0, 0.2422, 0.4636], ["S", "8d", 0.2316, 0, 0.6947]]}}, "values": {"formation_energy_eV_per_atom": -1.349, "energy_above_hull_meV_per_atom": 13, "cohesive_energy_eV_per_atom": 4.02, "band_gap_eV": 1.16, "gap_is_direct": true, "least_direct_gap_eV": 1.16, "density_g_per_cm3": 3.97, "volume_Å3_per_atom": 22.87, "magnetic_order": "none", "formation_energy_with_spin_orbit_eV_per_atom": -1.345, "band_gap_with_spin_orbit_eV": 1.02, "least_direct_gap_with_spin_orbit_eV": 1.03, "dimensions_of_bonding": 3, "is_polar": true, "nearest_neighbours_Å": {"Sb–S": 2.47, "Ag–S": 2.68, "Ca–S": 2.83}, "neighbours": {"Ag": "6 S (2 at 2.68, 2 at 2.92 and 2 at 3.07 Å) [AgS₆ octahedron, uneven bonds, angles 73 to 108°]", "Ca": "6 S (2 at 2.83 and 4 at 2.85 Å) [CaS₆ octahedron, angles 84 to 94°]", "Sb": "6 S (2 at 2.47, 2 at 2.78 and 2 at 3.21 Å, the nearest two 95° apart)", "S1": "1 Sb at 2.78 Å, 4 Ca (2 at 2.83 and 2 at 2.85 Å) and 1 Ag at 2.92 Å", "S2": "2 Sb at 2.47 and 3.21 Å, 2 Ag at 2.68 and 3.07 Å and 2 Ca at 2.85 Å"}, "shortest_distances_of_other_pairs_Å": {"Ag–Ca": 3.89, "Ca–Sb": 3.93, "Ag–Sb": 3.94, "Ca–Ca": 4.0}, "lowest_mixture_of_other_formulas": [{"formula": "CaS", "space_group": "Fm-3m", "share_of_atoms": 0.5, "formation_energy_eV_per_atom": -2.461, "structure_is_from": "the Materials Project"}, {"formula": "AgSbS2", "space_group": "C2/c", "share_of_atoms": 0.5, "formation_energy_eV_per_atom": -0.264, "structure_is_from": "the Materials Project"}], "energy_above_that_mixture_meV_per_atom": 13}, "notes_on_the_results": {"notes": ["Through its 6 S, Ag shares edges with 8 Ca and 4 Sb, and corners with 4 Ag (Ag–S–Ag 162°) and 2 Sb. Through its 6 S, Ca shares edges with 4 Ag, 4 Ca and 4 Sb, and corners with 6 Ca (Ca–S–Ca 170 to 177°). Through its 6 S, Sb shares edges with 4 Ag and 8 Ca, and corners with 2 Ag and 4 Sb (Sb–S–Sb 175°).", "No moments survive from a start with parallel spins.", "The band gap is direct, at the zone-boundary point k = (0, 0, 1). Here k is in the reciprocal axes of the conventional cell."]}, "run_times": {"relaxation_and_ground_state": ["The learned potential PET-MAD, first guess at the structure, which DFT may not use (8 atoms): 20 s on 4 vCPUs (AMD EPYC).", "r²SCAN single point, 3 runs (8 atoms): from 9 s (4×4×4 k-mesh, spin-polarised) to 17 s (200 k-points) on 4 vCPUs (AMD EPYC), summing to 35 s.", "r²SCAN relaxation (8 atoms, 4×4×4 k-mesh, 5 steps): 17 s on 4 vCPUs (AMD EPYC).", "r²SCAN single point with band energies, 4 runs (8 atoms, 4×4×4 k-mesh): from 11 s (bands at 5 k-points) to 24 s (bands at 68 k-points) on 4 vCPUs (AMD EPYC), summing to 61 s.", "r²SCAN+SOC single point with band energies, 2 runs (8 atoms, 32 k-points): 32 s (bands at 10 k-points) and 1.8 min (with a search for the band edges over many further k-points) on 4 vCPUs.", "Together these used 18 vCPU-minutes."]}}